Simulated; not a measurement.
{"formula": "AgGaS2", "space_group": "I-42d", "property": "point defect", "of": {"defect": "Si on Ga's site"}, "method": {"name": "DD-RSH-CAM supercell at one k-point, with the atoms relaxed from where r²SCAN left them after a search in PBEsol, and corrected for its size, with r²SCAN's changes of energy in a larger supercell of 96 atoms", "program": "VASP 6.6.1, with our DFT code for the band gap and the permittivities, and pydefect 0.10.1 for the correction", "known_error": "Seventeen donors' levels were 0.19 eV from measured ones on average, but the six deeper than 0.1 eV were 0.4 off and the worst 1.7; those tests had no larger supercell and no relaxation in the hybrid."}, "notes": ["Charges from +1 to −1 were calculated, in a supercell of 48 atoms whose images lie 10.5 Å apart. There, at one mean-value k-point, away from Γ, VASP relaxed 15 defect structures with PBEsol, and then, with r²SCAN, the best at each charge that the defect held. A relaxation stops, often at its first step in the second functional, once it is predicted to gain under 4 meV more in the first or 8 meV in the second, and that gain is counted. One that runs out of steps may have up to 50 meV left. The size correction (after Kumagai and Oba) uses a static permittivity of 9.0 to 9.1 by axis.", "Only the nearest neighbours are listed, so longer bonds may be left out.", "A shallow level's depth isn't the hybrid's own, since the model takes its mass and permittivity from the study in r²SCAN.", "The remaining notes are on the crystal's structure and ground state.", "r²SCAN puts Cu's and Ag's filled d levels too high, so such a compound's gap is typically 0.6 to 1.1 eV too narrow, and can close."], "caution": "Some of these results are doubtful; see the notes after them.", "structure": {"cell": {"a": 5.756, "c": 10.392}, "sites": [["Ag", "4a", 0, 0, 0], ["Ga", "4b", 0, 0, 0.5], ["S", "8d", 0.2893, 0.25, 0.125]], "relaxed_in": "r²SCAN", "starting_structure": "a calculated one from the Materials Project"}, "values": {"host_band_gap_eV": 2.83, "stable_charges": [1, 0], "transition_levels": [{"charges": "+1/0", "above_valence_band_eV": 2.8, "below_conduction_band_eV": 0.03, "kind": "shallow donor"}]}, "ground_state": {"method": "r²SCAN", "program": "our DFT code", "energy_above_hull_meV_per_atom": 0, "magnetic_order": "none"}, "notes_on_the_results": {"notes": ["VASP then relaxed the perfect cell and four of the defect's structures in DD-RSH-CAM, on the same lattice. The perfect cell's atoms moved by up to 0.02 Å, which gained 0.04 eV, and the defect's structures were given the same moves beforehand. The valence-band top is the perfect cell's highest level, moved by r²SCAN's step from its k-point to the true top. The gap of 2.83 eV is DD-RSH-CAM's by our DFT code on r²SCAN's structure, plus the 0.04 eV by which relaxing widened it at the cell's k-point. DD-RSH-CAM's share of exact exchange falls from 100% at short range to 16% at long range, which is the inverse of the crystal's electronic permittivity, and is half way between at 0.4 Å.", "With r²SCAN, VASP also relaxed the states that are stable or nearly so in a larger supercell, of 96 atoms whose images lie 13.2 Å apart, and corrected them likewise. That changed their energies by +0.02 eV at +1. DD-RSH-CAM wasn't run in that cell, and its energies at those charges are given the same changes.", "As the Fermi level rises through the gap, the defect's charge goes from +1 to 0. (+1/0) is shallow: no deeper state of its electron was found, and a hydrogen-like model with a calculated band mass of 0.19 free-electron masses binds it by roughly 0.032 eV. No negative state was found to be stable in the gap (though the crossing (+1/−1) lies only 0.17 eV inside the conduction band).", "Counting from the valence-band top, the study from r²SCAN's energies, in HSE06's gap of 2.2 eV, has (+1/0) shallow, about 0.032 eV from the conduction-band bottom by a hydrogen-like model.", "At a charge of +1, it has 4 S at 2.14 Å, where Ga had 4 S at 2.28 Å.", "At a charge of −1 it can rearrange, but the best such structure that was found misses being stable by 0.38 eV where it comes nearest: it has 3 S at 2.24 Å and 1 Ag at 2.68 Å, where Ga had 4 S at 2.28 Å (of which 1 S is now 3.64 Å away), and lies 1.5 Å off the site.", "The defect's own relaxation in DD-RSH-CAM gained 0.01 eV at +1, 0.05 eV at 0 and 0.03 eV at −1.", "These further numbers aren't settled. Another state at a charge of 0 isn't counted, since some of the charge is in a band. If it is counted, then by DD-RSH-CAM's own states, at +1, 0 and −1, (+1/0) lies 0.42 eV inside the conduction band. The energy of so spread an electron depends on the cell. At its one k-point, the perfect crystal's lowest empty level lies 1.01 eV above the conduction-band bottom, and the electron gains up to 0.29 eV by exchange with itself.", "The remaining notes are on the crystal's structure and ground state.", "The crystal's relaxation began in space group Cc with 8 atoms in the primitive cell, and ended within 0.03 Å of the higher symmetry of space group I-42d."]}, "run_times": {"this_property": ["Our DFT code, r²SCAN DFPT permittivity and Born charges with their ground state (8 atoms, 100 k-points, further k-points of its own for the field's response): 32 s on 16 vCPUs (AMD EPYC).", "Our DFT code, RPA@r²SCAN dielectric matrix at one q-point with its ground state (8 atoms, 4 k-points, 718 empty bands, 150 eV screening cutoff): 19 s on 16 vCPUs (AMD EPYC).", "Our DFT code, DD-RSH-CAM single point (8 atoms, 60 k-points): 56 s on 16 vCPUs (AMD EPYC).", "Our DFT code, DD-RSH-CAM's screened stand-in single point with band energies (8 atoms, 60 k-points, bands at 5 k-points): 2.3 min on 16 vCPUs (AMD EPYC).", "Our DFT code, r²SCAN single point, 2 runs (8 atoms): 5 s (60 k-points) and 11 s (245 k-points) on 4 vCPUs (AMD EPYC).", "Our DFT code, HSE06 single point with band energies (8 atoms, 60 k-points, bands at 5 k-points): 75 s on 16 vCPUs (AMD EPYC).", "Our DFT code, r²SCAN single point with band energies (8 atoms, 5×5×5 k-mesh, bands at 4 k-points): 12 s on 4 vCPUs (AMD EPYC).", "Our DFT code, r²SCAN DFPT Γ-point phonons, permittivity and Born charges with their ground state (8 atoms, 100 k-points, further k-points of its own for the field's response): 51 s on 16 vCPUs (AMD EPYC).", "pydefect, finite-size charge corrections, 23 runs: 2 to 3 s each on 4 vCPUs (AMD EPYC), summing to 59 s.", "Its runs, timed or not, include those on the perfect crystal, and the semilocal search for the defect's structures."]}}